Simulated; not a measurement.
{"material": "amorphous Hf₆₉La₂₆Zr₅ oxynitride with 7% N", "family": "amorphous high-κ oxides", "design": {"base": "Hf", "second": "La", "second_percent": 26, "third": "Zr", "third_percent": 5, "fourth": null, "fourth_percent": 0, "nitrogen": 7}, "nominal_atomic_percent": {"Hf": 24.58, "La": 9.26, "N": 4.51, "O": 59.87, "Zr": 1.78}, "method": "One cell of this glass, which learned potentials quenched from the melt and DFT then relaxed. One cell's values scatter about the glass's. Springs kept the hot anions from pairing. So fast a quench leaves more disorder than a real glass has, and the composition may really crystallise or unmix. VASP then calculated the cells in r²SCAN+rVV10 at one k-point, without spin. A cell counts as relaxed if no force is over 0.15 eV/Å. A learned potential proposes how the ions follow a strain or a field, and directions in which it slides are pinned. That can leave one cell's modulus a fifth too high. The moduli are Voigt's averages, an upper bound. Neighbours are counted within 1.32 times the cation's usual distance to its three nearest anions, and their means are over the cations. The mean bond length averages each kind of bond's median. The formation energy is from the elements' crystals and molecules, whose runs had their own cutoff and k-meshes, with no correction. The electrons' responses are plain r²SCAN's. The spectrum is of independent electrons on a finer mesh, with the empty bands raised by HSE06's shift. Tauc's line is fitted where α is 30,000 to 200,000 per cm, and no gap is given where it ends well below the cells' lowest transitions. The index is at 633 nm, from ε∞ in a finite field, with that spectrum's dispersion.", "check_against_measurements": {"summary": "Against measurements on dense films and bulk glasses of oxides and oxynitrides, this method's mean error, and its root-mean-square error in a change, were: density 1% low and 5% (45 cases); Young's modulus 18% low and 21% (29 cases); index 1% high and 3% (34 cases); dielectric constant κ 3% low and 37% (76 cases); Tauc gap 13% low and 23% (31 cases, and 1 with no value). Over amorphous materials of all sorts, they were 1% high and 2% for 50 bond lengths, and 1% high and 13% for 53 coordination numbers. No formation energy or thermal conductivity was compared.", "properties": {"density": {"bar": "met", "least_change_taken_as_resolved": "12%"}, "Young's modulus": {"bar": "missed, with an error in a change of 21% (23% among films), against a bar of 11% and 64% for predicting no change", "least_change_taken_as_resolved": "26%"}, "refractive index": {"bar": "missed, with an error in a change of 4.1% among films, against a bar of 3.5% and 19% for predicting no change", "least_change_taken_as_resolved": "7%"}, "dielectric constant κ": {"bar": "missed, with an error in a change of 37% (45% among films), against a bar of 15% and 90% for predicting no change", "least_change_taken_as_resolved": "57%"}, "Tauc gap": {"bar": "missed, with an error in a change of 23%, against a bar of 9% and 39% for predicting no change", "least_change_taken_as_resolved": "26%"}, "mean bond length": {"bar": "missed, with an error in a change of 2.7% among films, against a bar of 2% and 22% for predicting no change", "least_change_taken_as_resolved": "4%"}, "mean coordination number": {"bar": "missed, with an error in a change of 13% (15% among films), against a bar of 10% and 69% for predicting no change", "least_change_taken_as_resolved": "17%"}}}, "atoms_in_the_cell": {"Hf": 25, "La": 10, "N": 4, "O": 61, "Zr": 1}, "density_g_per_cm3": 8.378, "youngs_modulus_gpa": 123.76, "mean_coordination": 6.417, "mean_bond_length_angstrom": 2.232, "formation_energy_ev_per_atom": -3.634, "static_dielectric_constant": 19.677, "refractive_index": 2.114, "tauc_gap_ev": 4.693, "bulk_modulus_gpa": 116.318, "shear_modulus_gpa": 46.784, "electronic_dielectric_constant": 4.322, "hse06_gap_between_levels_at_gamma_ev": 4.459, "failures": [], "structure_from_the_learned_potential": {"cubic_cell_side_angstrom": 11.182, "positions_angstrom": {"Hf": [[4.833, 9.429, 5.267], [3.278, 7.092, 0.283], [7.854, 1.445, 10.847], [0.884, 6.467, 8.881], [7.0, 10.326, 1.882], [8.799, 4.114, 2.093], [0.481, 6.28, 1.514], [10.695, 1.19, 1.171], [0.348, 3.121, 3.938], [10.468, 3.758, 7.012], [8.558, 7.123, 0.54], [1.92, 8.015, 4.222], [9.914, 4.167, 10.038], [8.026, 9.178, 5.268], [5.463, 7.622, 2.518], [5.043, 9.559, 10.414], [5.6, 2.085, 1.965], [2.01, 3.197, 0.481], [2.277, 4.798, 6.16], [8.693, 1.888, 4.669], [4.333, 6.82, 8.244], [10.633, 9.229, 2.657], [7.051, 10.144, 8.173], [4.362, 1.36, 9.487], [1.205, 1.93, 8.845]], "La": [[5.838, 4.497, 10.655], [8.151, 6.874, 8.273], [2.904, 10.345, 1.875], [2.58, 9.809, 7.804], [10.727, 9.624, 10.189], [4.392, 1.929, 5.87], [9.663, 6.22, 4.524], [3.783, 4.656, 3.189], [10.927, 10.578, 6.018], [6.449, 4.975, 5.528]], "N": [[2.489, 6.132, 7.683], [4.433, 8.728, 0.988], [10.299, 5.476, 8.425], [10.453, 2.164, 5.562]], "O": [[8.944, 8.24, 10.057], [6.89, 3.746, 1.513], [7.474, 1.147, 1.713], [5.462, 6.246, 3.959], [0.534, 0.058, 8.2], [7.672, 5.88, 10.43], [5.13, 10.805, 8.629], [2.938, 1.092, 7.977], [3.891, 2.993, 1.35], [0.358, 10.509, 1.256], [3.67, 11.056, 10.783], [7.882, 3.267, 9.719], [1.329, 3.397, 7.414], [8.704, 9.325, 7.264], [2.965, 2.723, 9.937], [7.081, 8.224, 1.405], [2.116, 5.062, 1.379], [6.997, 2.039, 5.885], [6.004, 5.803, 7.797], [1.489, 8.876, 5.96], [9.861, 8.75, 4.617], [10.317, 2.58, 8.668], [4.205, 4.291, 5.945], [1.291, 6.853, 10.797], [4.717, 6.092, 1.409], [8.358, 3.928, 4.077], [5.788, 1.97, 10.888], [10.843, 4.671, 2.8], [1.109, 2.278, 2.126], [8.802, 11.111, 5.061], [6.294, 8.485, 9.027], [4.107, 5.853, 10.035], [3.839, 8.617, 3.681], [8.411, 4.1, 6.931], [4.302, 8.3, 6.76], [6.471, 9.177, 3.805], [8.47, 6.107, 2.448], [7.816, 7.159, 5.723], [6.764, 10.564, 11.038], [9.427, 2.792, 0.481], [0.586, 8.371, 8.545], [6.45, 10.168, 6.273], [2.052, 7.774, 1.881], [9.481, 0.284, 10.966], [5.28, 2.829, 3.778], [2.431, 6.118, 4.597], [1.089, 9.913, 3.638], [5.161, 0.124, 2.385], [0.716, 4.088, 10.315], [9.959, 5.456, 0.489], [3.67, 10.911, 5.549], [7.777, 0.753, 8.787], [2.224, 3.165, 4.599], [0.857, 1.527, 10.866], [0.171, 7.261, 3.343], [3.552, 8.32, 9.586], [0.169, 4.782, 5.46], [10.398, 7.992, 1.068], [5.464, 2.585, 8.142], [8.913, 10.167, 2.412], [9.833, 2.067, 2.923]], "Zr": [[7.41, 2.53, 7.829]]}}, "structure_relaxed_by_dft": {"cubic_cell_side_angstrom": 11.14, "positions_angstrom": {"Hf": [[4.846, 9.375, 5.29], [3.255, 7.06, 0.346], [7.842, 1.429, 10.774], [0.932, 6.297, 8.945], [6.989, 10.306, 1.88], [8.77, 4.122, 2.06], [0.47, 6.286, 1.525], [10.678, 1.207, 1.14], [0.35, 3.11, 3.919], [10.412, 3.734, 6.987], [8.531, 7.115, 0.502], [1.924, 7.993, 4.202], [9.772, 4.219, 9.999], [7.987, 9.133, 5.32], [5.487, 7.594, 2.539], [4.987, 9.506, 10.408], [5.578, 2.112, 1.916], [1.999, 3.282, 0.413], [2.259, 4.803, 6.151], [8.64, 1.855, 4.579], [4.359, 6.795, 8.27], [10.603, 9.234, 2.629], [7.088, 9.986, 8.306], [4.326, 1.322, 9.432], [1.193, 1.892, 8.774]], "La": [[5.815, 4.454, 10.533], [8.145, 6.788, 8.187], [2.897, 10.339, 1.919], [2.525, 9.671, 7.807], [10.698, 9.549, 10.121], [4.294, 1.917, 5.822], [9.62, 6.204, 4.492], [3.769, 4.651, 3.178], [10.883, 10.571, 5.952], [6.416, 4.892, 5.515]], "N": [[2.502, 6.107, 7.671], [4.438, 8.696, 1.041], [10.249, 5.46, 8.35], [10.388, 2.113, 5.531]], "O": [[8.773, 8.302, 9.992], [6.877, 3.747, 1.448], [7.452, 1.171, 1.687], [5.442, 6.228, 3.991], [0.498, 0.013, 8.19], [7.827, 5.719, 10.345], [5.163, 10.739, 8.65], [2.917, 1.015, 7.928], [3.884, 3.044, 1.273], [0.419, 10.494, 1.214], [3.614, 11.007, 10.756], [7.84, 3.207, 9.628], [1.329, 3.375, 7.373], [8.711, 9.246, 7.281], [2.936, 2.726, 9.842], [7.095, 8.215, 1.41], [2.157, 5.145, 1.36], [6.94, 2.06, 5.795], [5.986, 5.691, 7.873], [1.436, 8.824, 5.943], [9.783, 8.736, 4.555], [10.299, 2.611, 8.671], [4.168, 4.285, 5.917], [1.274, 6.936, 10.824], [4.75, 6.076, 1.427], [8.344, 3.926, 4.049], [5.756, 1.946, 10.824], [10.82, 4.678, 2.778], [1.124, 2.339, 2.069], [8.708, 11.062, 5.048], [6.157, 8.317, 9.027], [4.04, 5.803, 10.039], [3.852, 8.554, 3.705], [8.37, 4.075, 6.918], [4.265, 8.23, 6.754], [6.473, 9.18, 3.816], [8.415, 6.112, 2.425], [7.781, 7.099, 5.724], [6.773, 10.497, 10.967], [9.403, 2.813, 0.455], [0.606, 8.237, 8.575], [6.432, 10.039, 6.395], [2.032, 7.832, 1.93], [9.481, 0.304, 10.891], [5.26, 2.862, 3.732], [2.38, 6.09, 4.562], [1.059, 9.94, 3.663], [5.158, 0.157, 2.368], [0.72, 4.299, 10.254], [9.943, 5.466, 0.516], [3.663, 10.849, 5.492], [7.785, 0.704, 8.726], [2.225, 3.088, 4.587], [0.835, 1.643, 10.785], [0.155, 7.275, 3.329], [3.509, 8.274, 9.614], [0.161, 4.727, 5.413], [10.317, 7.989, 1.042], [5.426, 2.52, 8.083], [8.932, 10.241, 2.35], [9.822, 2.077, 2.881]], "Zr": [[7.369, 2.442, 7.749]]}}, "run_times": ["melt and quench on the learned potential PET-MAD-S 1.6 (with VASP's single points, to correct its pressure), 6 runs (101 atoms): 7,143 to 11,979 s each on 4 vCPUs (AMD EPYC).", "r²SCAN+rVV10 relaxation in VASP, 6 runs (101 atoms): 568 to 5,389 s each on 16 vCPUs (AMD EPYC, Intel Xeon).", "r²SCAN response to a field in VASP, 4 runs (101 atoms): 2,280 to 4,206 s each on 16 vCPUs (AMD EPYC).", "r²SCAN+rVV10 force constants in VASP, 4 runs (101 atoms): 555 to 1,772 s each on 16 vCPUs (AMD EPYC, Intel Xeon).", "r²SCAN+rVV10 elastic constants in VASP, 6 runs (101 atoms): 830 to 2,378 s each on 16 vCPUs (AMD EPYC, Intel Xeon).", "HSE06 levels in VASP, 4 runs (101 atoms): 349 to 986 s each on 16 vCPUs (AMD EPYC, Intel Xeon).", "r²SCAN optical spectrum in VASP, 4 runs (101 atoms): 990 to 1,593 s each on 16 vCPUs (AMD EPYC)."]}